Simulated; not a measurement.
{"formula": "WS2", "space_group": "P6_3/mmc", "property": "point defect", "of": {"defect": "interstitial S"}, "method": {"name": "r²SCAN+rVV10 supercell at one k-point, searched from several starting structures in PBEsol, corrected for its size, and set against HSE06's band edges", "program": "VASP 6.6.1, with our DFT code for the band edges and the permittivity, and pydefect 0.10.1 for the correction", "known_error": "This sort of defect wasn't checked systematically, but donors' levels deeper than 0.1 eV were 0.4 eV from measured ones on average, and anion vacancies' 0.6 eV; formation energies were 0.5 eV off for Schottky and Frenkel pairs, nearly all in halides, and a like calculation of neutral oxygen vacancies was 0.8 eV off."}, "notes": ["Charges from 0 to −2 were calculated, in a supercell of 54 atoms whose images lie 9.5 Å apart. There, at one mean-value k-point, away from Γ, VASP relaxed eleven defect structures with PBEsol, and then, with r²SCAN+rVV10, the best at each charge that the defect held. A relaxation stops, often at its first step in the second functional, once it is predicted to gain under 4 meV more in the first or 8 meV in the second, and that gain is counted. One that runs out of steps may have up to 50 meV left. The size correction (after Kumagai and Oba) uses a static permittivity of 5.2 to 13.2 by axis.", "The remaining notes are on the crystal's structure and ground state.", "A crystal with this formula and space group has been made, but this one began from another, predicted structure, and needn't have the same arrangement of atoms.", "The gap in r²SCAN+rVV10 is typically 20 to 30% too narrow, by our tests."], "caution": "Some of these results are doubtful; see the notes after them.", "structure": {"cell": {"a": 3.173, "c": 12.623}, "sites": [["W", "2b", 0, 0, 0.25], ["S", "4f", "1/3", "2/3", 0.1263]], "relaxed_in": "r²SCAN+rVV10", "starting_structure": "a calculated one from the Open Quantum Materials Database"}, "values": {"host_band_gap_eV": 1.66, "stable_charges": [0], "further_charges_may_be_stable": true, "transition_levels": [], "formation_energy_with_fermi_level_at_valence_band_top_eV": {"0": 2.84, "-1": 4.73, "-2": 7.09}, "formation_energy_with_fermi_level_in_mid_gap_eV": 2.84, "growth_for_these_energies": {"favours_the_defect": "most", "chemical_potentials_from_elements_at_0_K_eV": {"S": 0.0}, "in_equilibrium_with": ["elemental S"]}, "opposite_growth": {"chemical_potentials_from_elements_at_0_K_eV": {"S": -1.37}, "in_equilibrium_with": ["elemental W"], "adds_to_formation_energy_eV": 1.36}}, "ground_state": {"method": "r²SCAN+rVV10", "program": "our DFT code", "energy_above_hull_meV_per_atom": 6, "magnetic_order": "none"}, "notes_on_the_results": {"notes": ["Aligned by the mean electrostatic potential, HSE06's valence-band top lies 0.23 eV below r²SCAN+rVV10's, and its conduction-band bottom 0.19 eV above r²SCAN+rVV10's, whose gap is 1.23 eV with the supercell's settings. These values leave out spin–orbit coupling, which narrows the ground state's gap by 0.06 eV. Unless it is said below, a deep level stays put while those edges move, so its depth changes by that edge's shift.", "The defect is neutral at every Fermi level, with no level in the gap. No negative state was found to be stable in the gap (though the crossing (0/−1) lies only 0.22 eV inside the conduction band).", "At a charge of 0, it has 2 S at 1.98 to 2.32 Å.", "At a charge of 0 and −1 at least one starting structure didn't settle, or rearranged the whole cell, and is left out. No run was made at a positive charge, since the search stops where PBEsol shows no level of the defect's own for more holes, so such a state isn't ruled out.", "At a charge of −1, where it isn't stable, the last carriers may be the band's own, which only so small a cell holds near the defect. Only the nearest neighbours are listed, so longer bonds may be left out.", "The remaining notes are on the crystal's structure and ground state.", "The crystal lies 6 meV per atom above another structure of this formula, a measured one (COD 9012191) in space group P6_3/mmc too but with its atoms arranged differently."]}, "run_times": {"this_property": ["Our DFT code, r²SCAN single point, 2 runs (6 atoms): 3 s (98 k-points) and 4 s (432 k-points) on 4 vCPUs (AMD EPYC).", "Our DFT code, r²SCAN single point with band energies, 4 runs (6 atoms): from 3 s (98 k-points, bands at 14 k-points) to 6 s (243 k-points, bands at 4 k-points) on 4 vCPUs (AMD EPYC), summing to 19 s.", "Our DFT code, HSE06 single point with band energies (6 atoms, 243 k-points, bands at 4 k-points): 52 s on 16 vCPUs (AMD EPYC).", "Our DFT code, r²SCAN DFPT Γ-point phonons, permittivity and Born charges with their ground state (6 atoms, 243 k-points, further k-points of its own for the field's response): 17 s on 16 vCPUs (AMD EPYC).", "pydefect, finite-size charge corrections, 7 runs: 2 to 3 s each on 4 vCPUs, summing to 16 s.", "Its runs, timed or not, include those on the perfect crystal, and any on an element, but not those behind its hull of competing phases."]}}